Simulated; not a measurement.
{"formula": "Sc2Rh5AgB2", "space_group": "P4/mbm", "property": "optical response and colour of a metal", "method": {"name": "r²SCAN", "program": "dft", "known_error": "In our tests on 21 metals, its reflectance near 633 nm missed the measured one by 4 percentage points in the median, but by 19 to 28 in copper, TiN and AuAl₂, and in an earlier test by 38 in VN."}, "notes": ["The spectrum is that of independent particles, without local fields or spin–orbit coupling. The free electrons' damping isn't calculated, but taken as 0.1 eV. The transitions between bands are smeared by 0.1 eV, and their lifetimes, which would smooth peaks and dips, are left out.", "A reflectance is a flat surface's at normal incidence, and the colour is that of its mirror reflection in daylight. They and ε are means over polarisations. The film is free-standing and has that mean ε, and the sunlight is AM1.5G. The sphere is far smaller than the wavelength, and a value for a range is a mean over photon energy.", "The lowest plasmon is taken as the first energy at which ε₁ rises through zero with an ε₂ under 2, or under 5 if that zero is sharp. The strongest peak of energy loss can lie far higher. Over 8 eV ε₁ often grazes zero, so the plasmon can be many eV wide, and another zero could have counted. Its energy hasn't been tested against measurement."], "structure": {"cell": {"a": 9.372, "c": 3.1}, "sites": [["Sc", "4g", 0.1755, 0.6755, 0], ["Rh", "2c", 0, 0.5, 0.5], ["Rh", "8j", 0.072, 0.2237, 0.5], ["Ag", "2a", 0, 0, 0], ["B", "4g", 0.3749, 0.8749, 0]], "relaxed_in": "r²SCAN", "starting_structure": "a calculated one from the Alexandria database"}, "values": {"unscreened_plasma_energy_of_free_electrons_eV": 3.64, "least_unscreened_plasma_energy_over_polarisations_eV": 2.38, "polarisation_of_plasmon_and_onset": "along c", "lowest_plasmon_eV": 19.29, "interband_onset_eV": null, "reflectance_percent": {"450 nm": 50, "550 nm": 54, "633 nm": 59, "650 nm": 59}, "permittivity_at_633_nm": {"ε1": -2.5, "ε2": 24}, "interband_ε2": {"0.5 eV": 56, "0.75 eV": 25, "1 eV": 15, "1.25 eV": 23, "1.5 eV": 33, "2 eV": 22, "3 eV": 14, "5 eV": 10}, "plasmonic_quality_−ε1/ε2_at_633_nm": 0.1, "colour_CIELAB": {"L*": 79, "a*": 1, "b*": 4, "C*": 4}, "sunlight_absorbed_by_an_opaque_piece_percent": 43, "daylight_through_a_10_nm_film_percent": 22, "width_of_hyperbolic_range_eV": 0.0, "absorption_of_a_small_sphere_in_water_um2_per_um3": {"400 to 700 nm": 14, "700 to 1350 nm": 4.0}, "mean_interband_ε2_from_800_to_2500_nm": 27}, "ground_state": {"method": "r²SCAN", "program": "dft", "energy_above_hull_meV_per_atom": 35, "magnetic_order": "none"}, "notes_on_the_results": {"notes": ["The free electrons' plasma energy is 3.64 eV (2.4 across c and 5.3 along c). The plasmon is given for light polarised along c, where the crystal conducts best. That polarisation's ε₁ first rises through zero at 1.13 eV, but with an ε₂ of 22 that is too damped to count as a plasmon. The lowest zero that is sharp, or has little loss, is the plasmon at 19.29 eV.", "Up to 8 eV, the mean ε₂ of the transitions between bands has a local peak of 35 at 1.6 eV. For light polarised along c, the ε₂ of the transitions between bands is already over 1 at 0.3 eV, the lowest energy that is looked at, so no onset is given. A clear window, in which it stays under 1 just above the plasmon, is looked for only where the plasmon lies under 5 eV.", "The absorption of a small sphere of it in water has no strong, clear peak between 0.5 and 5 eV, but rises to 50 μm² per μm³ by 5 eV. The sphere's plasmon needs ε₁ near −3.5 and a small ε₂.", "From 3.76 eV to 4.39 eV, ε₁ is negative for one polarisation and positive for another, and that is the widest of several such stretches. But to count as hyperbolic it has to be larger in size than ε₂ in both, and no such range is 0.05 eV wide. Within that stretch it comes nearest at 3.88 eV, where ε is 1.8 + 12i across c and −2.4 + 15i along c."]}, "run_times": {"this_property": ["r²SCAN single point with independent-particle optics (20 atoms, 224 k-points, 112-point k-mesh for the optics, 291 bands, k·p interpolation between the k-points): 2.3 min on 4 vCPUs (AMD EPYC)."]}}